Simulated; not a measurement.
{"material": "amorphous SiO₂/largely crystalline HfO₂ with an oxide layer of 75% Nb and 25% B", "family": "dipole layers between amorphous silica and largely crystalline hafnia", "design": {"dopant": "Nb", "codopant": "B", "share": 25}, "added_cations_1e14_per_cm2": {"B": 1.81, "Nb": 5.44}, "method": "Learned potentials made this structure. NEP89 quenched the two films, and PET-MAD relaxed them, and then, with every mass set to 25 u, melted the middle of the stack at 5000 K, held it at 3200 K for 4.5 ps, cooled it to 1400 K in 9 ps and then to 100 K, and relaxed it. r²SCAN at 500 eV (PAW, Γ point, dipole correction) then relaxed it for up to 12 steps, towards 0.12 eV/Å. Atoms tagged 0 stayed where the potentials put them, and those tagged 2 moved as one body. The undoped stacks' and crystalline oxides' values were calculated beforehand in the DFT code, with the same PAW files. A threshold shift is the vacuum step of a blank, which is the same stack with a layer of HfO₂, less this stack's.", "check_against_measurements": "This method missed its check: for six elements, differences between mean shifts were 0.32 V off, where 0.25 was allowed and predicting no change gives 0.44. That supports a large change's direction, and not its size. The other quantities are unchecked. No measured shift was compared for B. No measured shift was compared for Nb.", "limits": "There is no silicon channel, gate metal or fixed charge, and the layer was put at the interface by hand. The potentials have no explicit long-range electrostatics. PET-MAD's energies favour large dipoles more than r²SCAN's do, so it probably exaggerates differences between layers. The slab's free faces can set its gap. The melt's height is fixed by an assumed volume for each oxide, which the added thickness mostly repeats.", "note": "This is one small glass. Its step scatters from glass to glass by 0.6 to 1.2 V, depending on the layer, so only the mean of many is a prediction. A state's shares are as the DFT code divides it among the atoms, and another division would give other shares.", "zero_of_the_shifts": "The blank only adds HfO₂ to HfO₂, which should shift nothing, yet its vacuum step lies 0.26 ± 0.05 V from that of the stack with no layer, for an unknown cause. So the zero of these shifts is unsure by about that much, and those from the blank were mostly more negative than the measured ones. This layer's mean shift is negative from the blank and positive from the stack with no layer, so the calculation doesn't show which way it moves a threshold.", "threshold_shift_of_all_cells_V": {"mean": -0.247, "standard_error": 0.063, "cells": 122, "mean_from_the_stack_with_no_layer": 0.011}, "r2SCAN": {"vacuum_step_hafnia_less_silica_eV": -1.378, "slab_gap_eV": 3.544, "highest_filled_state_shares": {"Si": 0.0, "O": 0.95, "Hf": 0.05, "B": 0.0, "Nb": 0.0}, "lowest_empty_state_shares": {"Si": 0.0, "O": 0.33, "Hf": 0.03, "B": 0.01, "Nb": 0.63}, "threshold_shift_V": -0.474, "largest_force_left_eV_per_angstrom": 0.07, "dopants": {"B": {"effective_coordination_number": 2.98, "oxygen_bond_angstrom": 1.361, "share_of_its_oxygens_on_Si": 0.0, "share_of_its_oxygens_on_Hf": 0.33}, "Nb": {"effective_coordination_number": 4.55, "oxygen_bond_angstrom": 1.91, "share_of_its_oxygens_on_Si": 0.16, "share_of_its_oxygens_on_Hf": 0.48}}, "Si_O_Si_bridges": 46, "oxygens_on_one_Si": 4, "O_O_bonds": 0}, "structure_from_the_learned_potentials": {"cell_angstrom": [10.5, 10.5, 30.0], "elements": "Si Si Si O O O O O Si O O O O O O O O O Si O Si O O O Si O O O O O Si O Si O O Si Si O Si Si Si O O O Si O O O Si O O Si O Si Si O O O O O O O O Si O O O Si Si O Si Si Hf O O Hf Hf O Hf O O O O O O Hf O Hf O Hf Hf O O Hf Hf O O O O Hf O O Hf O O O O Hf Hf Hf O Hf O O O O O Hf O O O O O Hf O Hf Hf O Hf O O O Hf O Hf O O O O O Hf O O O O O O B O O O O Nb Nb O O O O O O Nb B Nb Nb O Nb O O O O", "tags": "10100011001001011011010010101011010110001111011001101101000110010101100012212221222112122222121212221112112111221111212111212122111122222121112111111111111111111111111111", "positions_angstrom": [[4.74, 8.032, 11.646], [5.356, 6.507, 6.11], [5.567, 1.616, 9.49], [4.18, 5.397, 5.949], [1.628, 4.806, 5.877], [1.114, 8.47, 8.044], [4.726, 2.285, 10.7], [4.466, 3.961, 12.758], [8.049, 5.33, 6.322], [6.78, 2.412, 8.774], [0.635, 1.907, 13.338], [6.089, 2.103, 6.258], [2.906, 4.525, 8.173], [3.265, 1.594, 12.756], [0.042, 10.028, 6.245], [8.2, 2.963, 11.322], [4.667, 6.589, 12.426], [6.75, 5.894, 5.516], [2.843, 5.604, 9.358], [5.652, 8.934, 12.621], [1.043, 8.726, 6.452], [5.355, 7.988, 10.124], [2.514, 9.02, 5.892], [9.442, 9.755, 8.578], [0.263, 1.708, 9.786], [4.476, 9.098, 7.796], [3.189, 8.492, 11.485], [7.927, 3.803, 6.83], [1.567, 10.043, 12.745], [8.487, 1.21, 7.027], [9.351, 4.024, 10.838], [1.492, 1.394, 10.806], [0.017, 8.71, 9.202], [10.162, 4.929, 11.949], [3.513, 2.834, 6.236], [1.734, 1.132, 12.412], [8.031, 1.314, 11.04], [0.571, 7.324, 5.791], [4.574, 1.642, 6.609], [4.758, 7.742, 8.63], [4.596, 2.415, 12.327], [9.418, 0.963, 10.324], [6.654, 0.688, 10.364], [5.929, 1.996, 13.148], [0.358, 5.767, 6.23], [10.488, 3.28, 9.96], [0.852, 9.303, 10.419], [5.62, 6.753, 7.692], [9.351, 6.058, 8.756], [1.428, 5.774, 10.137], [8.676, 5.051, 9.808], [4.083, 9.208, 6.215], [3.891, 5.09, 10.475], [0.984, 5.854, 11.706], [9.804, 0.37, 7.449], [9.687, 7.393, 9.593], [4.896, 7.964, 5.491], [0.142, 5.61, 7.851], [4.504, 1.344, 8.214], [8.048, 0.646, 12.513], [2.261, 5.316, 12.558], [0.369, 1.413, 8.154], [4.37, 0.25, 5.791], [3.82, 5.252, 12.086], [9.456, 5.36, 5.495], [0.802, 7.415, 12.101], [3.315, 7.041, 8.796], [1.615, 8.778, 11.744], [7.327, 1.434, 13.727], [8.207, 6.273, 7.642], [3.06, 4.377, 6.55], [7.349, 2.369, 7.238], [6.255, 7.642, 19.159], [9.833, 5.213, 24.453], [6.337, 8.02, 24.509], [8.004, 10.198, 20.369], [1.087, 9.171, 24.078], [9.835, 10.463, 24.454], [8.084, 3.921, 24.082], [1.341, 5.517, 15.524], [1.085, 7.701, 22.687], [1.084, 5.177, 22.495], [2.834, 5.214, 24.449], [8.876, 3.727, 19.233], [10.057, 10.409, 14.961], [2.835, 1.338, 22.979], [8.459, 2.337, 14.458], [8.087, 9.17, 24.082], [6.332, 2.771, 24.509], [6.334, 1.334, 22.984], [1.084, 3.921, 24.077], [8.083, 2.45, 22.696], [1.792, 7.621, 14.52], [2.836, 6.587, 22.979], [8.029, 5.046, 20.469], [4.593, 10.427, 22.496], [10.065, 5.782, 17.767], [2.836, 8.024, 24.504], [4.59, 5.178, 22.497], [4.585, 3.921, 24.079], [0.982, 8.178, 19.114], [3.046, 6.317, 20.774], [1.069, 9.902, 20.456], [8.086, 7.7, 22.693], [6.293, 9.043, 20.664], [9.712, 9.07, 20.574], [8.084, 5.174, 22.499], [2.959, 7.452, 19.06], [9.617, 7.51, 19.064], [2.835, 2.004, 18.918], [4.588, 7.702, 22.691], [9.833, 1.335, 22.982], [2.865, 8.965, 20.572], [9.922, 1.114, 20.678], [4.675, 0.938, 18.843], [6.39, 3.821, 20.475], [8.084, 10.425, 22.499], [6.164, 2.283, 19.186], [6.334, 5.211, 24.456], [3.224, 2.175, 16.962], [6.833, 8.299, 16.11], [4.605, 8.727, 18.793], [1.083, 10.426, 22.495], [0.644, 9.909, 16.805], [9.838, 8.023, 24.505], [4.553, 10.127, 20.395], [4.589, 9.171, 24.08], [1.083, 2.45, 22.688], [9.874, 1.994, 18.836], [6.887, 0.328, 14.839], [1.197, 0.408, 18.666], [10.101, 6.771, 14.59], [6.336, 6.585, 22.983], [4.586, 2.452, 22.69], [9.834, 6.586, 22.981], [6.336, 10.461, 24.458], [2.836, 10.464, 24.448], [2.18, 5.698, 18.118], [2.833, 2.773, 24.503], [6.291, 1.074, 20.881], [4.623, 5.075, 20.39], [4.106, 3.392, 19.478], [9.835, 2.773, 24.506], [7.906, 1.159, 18.915], [6.756, 3.462, 17.563], [9.586, 3.54, 16.671], [2.784, 1.03, 20.77], [2.208, 1.93, 16.131], [2.377, 8.653, 17.136], [4.768, 6.237, 18.797], [7.974, 8.714, 18.844], [9.739, 8.37, 16.837], [8.589, 7.499, 15.501], [3.311, 8.013, 15.615], [7.858, 5.784, 15.894], [4.466, 9.329, 14.951], [9.568, 6.363, 20.722], [1.828, 0.672, 15.71], [9.959, 1.078, 17.046], [7.745, 6.101, 18.674], [1.004, 4.68, 17.208], [0.919, 6.614, 14.848], [10.209, 1.712, 15.041], [6.309, 9.121, 14.459], [1.298, 2.921, 15.817], [8.199, 4.579, 17.316], [4.249, 6.627, 15.998], [6.362, 6.38, 20.841], [1.115, 3.15, 18.606], [7.947, 8.183, 13.891]]}, "structure_after_r2SCAN": {"cell_angstrom": [10.5, 10.5, 30.0], "elements": "Si Si Si O O O O O Si O O O O O O O O O Si O Si O O O Si O O O O O Si O Si O O Si Si O Si Si Si O O O Si O O O Si O O Si O Si Si O O O O O O O O Si O O O Si Si O Si Si Hf O O Hf Hf O Hf O O O O O O Hf O Hf O Hf Hf O O Hf Hf O O O O Hf O O Hf O O O O Hf Hf Hf O Hf O O O O O Hf O O O O O Hf O Hf Hf O Hf O O O Hf O Hf O O O O O Hf O O O O O O B O O O O Nb Nb O O O O O O Nb B Nb Nb O Nb O O O O", "tags": "10100011001001011011010010101011010110001111011001101101000110010101100012212221222112122222121212221112112111221111212111212122111122222121112111111111111111111111111111", "positions_angstrom": [[4.713, 8.002, 11.6], [5.356, 6.507, 6.11], [5.564, 1.618, 9.492], [4.18, 5.397, 5.949], [1.628, 4.806, 5.877], [1.114, 8.47, 8.044], [4.694, 2.259, 10.698], [4.507, 3.947, 12.742], [8.049, 5.33, 6.322], [6.78, 2.412, 8.774], [0.586, 1.606, 13.491], [6.089, 2.103, 6.258], [2.906, 4.525, 8.173], [3.222, 1.61, 12.783], [0.042, 10.028, 6.245], [8.219, 2.943, 11.351], [4.705, 6.576, 12.422], [6.75, 5.894, 5.516], [2.853, 5.602, 9.36], [5.486, 9.018, 12.573], [1.043, 8.726, 6.452], [5.386, 7.967, 10.109], [2.514, 9.02, 5.892], [9.442, 9.755, 8.578], [0.249, 1.682, 9.804], [4.476, 9.098, 7.796], [3.149, 8.345, 11.351], [7.927, 3.803, 6.83], [1.693, 9.929, 12.758], [8.487, 1.21, 7.027], [9.364, 4.006, 10.851], [1.438, 1.348, 10.877], [0.017, 8.71, 9.202], [10.192, 4.892, 11.964], [3.513, 2.834, 6.236], [1.724, 1.033, 12.466], [8.019, 1.298, 11.071], [0.571, 7.324, 5.791], [4.574, 1.642, 6.609], [4.758, 7.742, 8.63], [4.571, 2.392, 12.326], [9.397, 0.944, 10.332], [6.642, 0.697, 10.373], [5.905, 1.952, 13.127], [0.358, 5.767, 6.23], [10.5, 3.256, 9.976], [0.819, 9.28, 10.448], [5.62, 6.753, 7.692], [9.351, 6.058, 8.756], [1.443, 5.762, 10.15], [8.705, 5.034, 9.811], [4.083, 9.208, 6.215], [3.921, 5.093, 10.461], [1.014, 5.818, 11.726], [9.804, 0.37, 7.449], [9.688, 7.392, 9.586], [4.896, 7.964, 5.491], [0.142, 5.61, 7.851], [4.504, 1.344, 8.214], [8.014, 0.58, 12.527], [2.304, 5.277, 12.553], [0.369, 1.413, 8.154], [4.37, 0.25, 5.791], [3.858, 5.235, 12.072], [9.456, 5.36, 5.495], [0.808, 7.367, 12.154], [3.315, 7.041, 8.796], [1.619, 8.701, 11.722], [7.214, 1.262, 13.759], [8.207, 6.273, 7.642], [3.06, 4.377, 6.55], [7.349, 2.369, 7.238], [5.724, 7.513, 19.48], [9.276, 5.076, 24.736], [5.779, 7.883, 24.791], [7.497, 10.081, 20.635], [0.53, 9.034, 24.36], [9.278, 10.326, 24.737], [7.527, 3.783, 24.365], [0.604, 5.136, 15.761], [0.528, 7.564, 22.97], [0.526, 5.04, 22.778], [2.277, 5.076, 24.731], [8.287, 3.528, 19.592], [9.932, 9.928, 15.124], [2.278, 1.2, 23.261], [8.371, 2.025, 14.61], [7.53, 9.033, 24.364], [5.775, 2.633, 24.792], [5.777, 1.197, 23.266], [0.527, 3.784, 24.359], [7.525, 2.312, 22.978], [1.504, 7.081, 14.748], [2.279, 6.45, 23.261], [7.49, 4.898, 20.758], [4.036, 10.289, 22.779], [9.536, 5.59, 18.145], [2.279, 7.886, 24.787], [4.033, 5.04, 22.78], [4.028, 3.784, 24.362], [0.412, 8.216, 19.151], [2.468, 6.201, 21.026], [0.496, 9.833, 20.724], [7.528, 7.563, 22.975], [5.769, 8.924, 20.955], [9.197, 8.9, 20.852], [7.527, 5.037, 22.781], [2.432, 7.342, 19.302], [9.081, 7.378, 19.33], [2.294, 1.888, 19.242], [4.03, 7.564, 22.973], [9.276, 1.198, 23.264], [2.277, 8.847, 20.797], [9.364, 0.946, 20.874], [4.133, 0.822, 19.164], [5.819, 3.706, 20.752], [7.527, 10.288, 22.782], [5.638, 2.161, 19.476], [5.777, 5.074, 24.738], [2.734, 2.1, 17.302], [6.492, 8.203, 16.186], [4.082, 8.61, 19.093], [0.526, 10.289, 22.777], [0.247, 9.593, 17.188], [9.281, 7.886, 24.787], [4.01, 9.99, 20.684], [4.032, 9.034, 24.362], [0.526, 2.313, 22.97], [9.306, 1.819, 18.904], [6.602, 0.171, 14.798], [0.698, 0.325, 18.929], [9.69, 6.658, 14.686], [5.779, 6.448, 23.265], [4.028, 2.314, 22.972], [9.277, 6.449, 23.263], [5.778, 10.324, 24.74], [2.279, 10.326, 24.73], [1.644, 5.606, 18.307], [2.276, 2.636, 24.785], [5.778, 0.946, 21.158], [4.066, 4.962, 20.682], [3.527, 3.29, 19.799], [9.278, 2.636, 24.789], [7.35, 0.996, 19.131], [6.191, 3.368, 17.856], [9.04, 3.276, 17.22], [2.231, 0.901, 21.078], [1.747, 1.73, 16.491], [2.043, 8.413, 17.289], [4.218, 6.129, 19.093], [7.447, 8.574, 19.118], [9.252, 8.122, 17.065], [8.171, 7.316, 15.66], [2.967, 7.675, 15.793], [7.506, 5.603, 16.151], [4.129, 8.844, 14.876], [9.022, 6.233, 20.992], [1.46, 0.437, 16.092], [9.486, 0.746, 17.179], [7.187, 5.954, 18.968], [0.453, 4.489, 17.537], [0.436, 6.279, 15.041], [10.072, 1.232, 15.12], [5.99, 8.958, 14.465], [0.755, 2.616, 16.116], [7.666, 4.441, 17.645], [3.918, 6.358, 16.335], [5.808, 6.249, 21.138], [0.57, 3.015, 18.93], [7.52, 7.899, 13.966]]}, "run_times": ["melt and quench of 2 cells with the learned potential PET-MAD, 64 runs (170 atoms): 2,084 to 5,626 s each on 4 vCPUs (AMD EPYC, Intel Xeon).", "r²SCAN relaxation, 126 runs (170 atoms): 123 to 1,141 s each on 16 vCPUs (AMD EPYC, Intel Xeon).", "HSE06 single point, 4 runs (170 atoms): 560 to 1,243 s each on 16 vCPUs (Intel Xeon)."]}